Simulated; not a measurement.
{"formula": "TlBa2AcF8", "space_group": "I-4m2", "property": "effective masses", "method": {"name": "r²SCAN without spin–orbit coupling or phonons, as the bare bands' conductivity masses, averaged over each edge's carriers at 300 K", "program": "The DFT code and BoltzTraP2 26.3.1"}, "notes": ["A carrier's mass is the harmonic mean over directions.", "The distance to the next band is the least at one k-point, among the states within 0.1 eV of the edge.", "Spin–orbit coupling on its heavy atoms can change the masses markedly.", "Values are capped at 50 mₑ. A heavier mass is only rough, and the interpolation's noise can make it far too light.", "Coordinates of k are in the reciprocal axes of the conventional cell.", "The remaining notes are on the crystal's structure and ground state.", "Without spin–orbit coupling, the gap in r²SCAN of a halide of Tl or Pb is typically about 10% too narrow.", "With spin–orbit coupling a gap in r²SCAN is usually too narrow, so it needn't be nearer the real one than the gap without."], "caution": "Some of these results are doubtful; see the notes after them.", "values": {"electron_mass_mₑ": 1.5, "electron_masses_by_direction_mₑ": {"in the ab plane": 1.0, "along c": 20}, "electron_density_of_states_mass_mₑ": 5.5, "effective_density_of_conduction_states_at_300_K_per_cm3": 3.2e+20, "conduction_bottom_at": "near k = (0.46, 0, 0.09)", "distance_to_the_next_conduction_band_eV": 0.6, "hole_mass_mₑ": 4.4, "hole_masses_by_direction_mₑ": {"in the ab plane": 2.9, "along c": "over 50"}, "hole_density_of_states_mass_mₑ": 7.0, "effective_density_of_valence_states_at_300_K_per_cm3": 4.6e+20, "valence_top_at": "zone-boundary point k = (0.5, 0.5, 0.5)", "distance_to_the_next_valence_band_eV": 1.73}, "structure": {"cell": {"a": 6.158, "c": 12.453}, "sites": [["Tl", "2a", 0, 0, 0], ["Ba", "2b", 0, 0, 0.5], ["Ba", "2c", 0, 0.5, 0.25], ["Ac", "2d", 0, 0.5, 0.75], ["F", "16j", 0.2293, 0.2504, 0.6351]], "relaxed_in": "r²SCAN", "starting_structure": "a calculated one from the Alexandria database"}, "ground_state": {"method": "r²SCAN", "program": "dft", "energy_above_hull_meV_per_atom": 26, "magnetic_order": "none"}, "notes_on_the_results": {"notes": ["Holes, whose edge lies at the zone-boundary point k = (0.5, 0.5, 0.5): 2.91 mₑ in the ab plane and 410 along c, with a harmonic mean of 4.35. Their density-of-states mass, with all bands and valleys, is 7.00 mₑ. At the edge's own wavevector, the next band lies 1.82 eV lower. Among the states within 0.1 eV of the edge, that vertical distance falls to about 1.73 eV."], "on_the_method": {"known_error": "We have no test on bands as narrow as its holes', whose masses depend strongly on the functional, and whose real carriers often hop as small polarons."}}, "run_times": {"this_property": ["r²SCAN single point with band energies, 2 runs (12 atoms, 36 k-points): 16 s (bands at 1 k-point) and 32 s (bands at 30 k-points) on 4 vCPUs (Intel Xeon).", "r²SCAN single point with band energies, 4 runs (12 atoms, 36 k-points): from 16 s (bands at 185 k-points) to 43 s (bands at 320 k-points) on 16 vCPUs, summing to 2.0 min.", "BoltzTraP2, band interpolation and Boltzmann transport (12 atoms, 3 bands, 429 irreducible k-points): 4 s on 4 vCPUs (AMD EPYC).", "Together these used 35 vCPU-minutes."]}}